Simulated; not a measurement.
{"series": "Mn adatoms on Ge(100), with different endings", "what_changes": "the surface's ending", "about": "These values are gathered from the members' own records, and the series may have further members that aren't given here. A pair of members is compared in the methods that have both. The methods disagree on it if two put it in opposite orders, each by more than any stated margin, and it's otherwise too close to tell if one is within that margin. Signs are counted likewise. A percentage is null where the mean size is within the margin. Agreement between methods doesn't show that they're right.", "quantities": [{"quantity": "adsorption energy, in eV", "methods_and_checks": ["Plane-wave PAW in the DFT code. Sites and paths were searched on a learned potential that was corrected to each member's first method, and were converged in every semilocal one, while any hybrid's values are single points. An adsorption energy is from the clean slab and the free atom, and is negative where the atom binds. Against 26 measured adsorption energies of metal atoms, nearly all on metals, r²SCAN+rVV10's median error is 26% (0.53 eV; always guessing the measured median gives 15%), and it binds too strongly in 21. That misses our mark of 10%."], "members": [{"member": "Ge(100)-(2×1), with one H on each dimer atom", "note": "Its own record lists a doubt. The search's lowest site opens no bond of the surface's caps. A separate start, with the atom inside one of the surface's bonds to H, ended with one Ge–H bond open, 0.45 eV higher in r²SCAN+rVV10. That is only a local minimum, and other such structures, which can be far lower, weren't sought.", "r²SCAN+rVV10": -2.18, "rev-vdW-DF2": -2.313, "PBEsol": -2.674, "HSE06+D3(BJ)": -1.927}, {"member": "bare Ge(100), with buckled dimers (p(2×2))", "note": "Its own record lists a doubt, and the adatom is only metastable on the surface.", "r²SCAN+rVV10": -2.755, "rev-vdW-DF2": -2.638, "PBEsol": -3.209, "HSE06+D3(BJ)": -2.414}], "agreement": {"margin": 0.02, "all methods": {"on_each_member's_sign": {"agree": 2, "disagree": 0}, "on_each_pair's_order": {"agree": 1, "disagree": 0}}, "rev-vdW-DF2 against r²SCAN+rVV10": {"on_each_member's_sign": {"agree": 2, "disagree": 0}, "on_each_pair's_order": {"agree": 1, "disagree": 0}, "mean_difference": -0.008, "mean_absolute_difference_as_percent_of_the_mean_size": 5.1, "mean_absolute_difference_in_changes_between_members_as_percent_of_their_mean_size": 43.5}, "PBEsol against r²SCAN+rVV10": {"on_each_member's_sign": {"agree": 2, "disagree": 0}, "on_each_pair's_order": {"agree": 1, "disagree": 0}, "mean_difference": -0.474, "mean_absolute_difference_as_percent_of_the_mean_size": 19.2, "mean_absolute_difference_in_changes_between_members_as_percent_of_their_mean_size": 7.0}, "HSE06+D3(BJ) against r²SCAN+rVV10": {"on_each_member's_sign": {"agree": 2, "disagree": 0}, "on_each_pair's_order": {"agree": 1, "disagree": 0}, "mean_difference": 0.297, "mean_absolute_difference_as_percent_of_the_mean_size": 12.0, "mean_absolute_difference_in_changes_between_members_as_percent_of_their_mean_size": 15.3}}}]}